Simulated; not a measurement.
{"formula": "Li4GeS4", "space_group": "Pnma", "property": "relaxed structure and ground state", "method": {"name": "r²SCAN", "program": "dft", "in_general": "The crystal is relaxed with density functional theory in a plane-wave PAW code, using r²SCAN, a meta-GGA functional, with spin. DFT starts from a learned potential's guess (PET-MAD or PET-OMat) where that lies near the starting structure, and from the starting structure too where the guess goes far. A few collinear magnetic orders are tried wherever a moment survives, and the relaxation keeps the starting symmetry unless such an order lowers it. All this is at 0 K, for perfectly ordered crystals, without zero-point energy, spin–orbit coupling, a Hubbard U or long-range dispersion forces."}, "structure": {"cell": {"a": 14.056, "b": 7.744, "c": 6.172}, "sites": [["Li", "4a", 0, 0, 0], ["Li", "4c", 0.0874, 0.25, 0.3724], ["Li", "8d", 0.1778, 0.5012, 0.8135], ["Ge", "4c", 0.4112, 0.25, 0.851], ["S", "4c", 0.0621, 0.25, 0.7684], ["S", "4c", 0.414, 0.25, 0.2091], ["S", "8d", 0.1563, 0.5141, 0.2186]], "relaxed_in": "r²SCAN", "starting_structure": "a measured one from the Crystallography Open Database", "before_relaxation": {"space_group": "Pnma", "cell": {"a": 14.034, "b": 7.755, "c": 6.15}, "sites": [["Li", "4a", 0, 0, 0], ["Li", "4c", 0.0873, 0.25, 0.3685], ["Li", "8d", 0.1768, 0.5027, 0.8003], ["Ge", "4c", 0.4108, 0.25, 0.8506], ["S", "4c", 0.061, 0.25, 0.7685], ["S", "4c", 0.4129, 0.25, 0.2034], ["S", "8d", 0.1572, 0.5149, 0.2242]]}}, "values": {"volume_Å3_per_atom": 18.66, "density_g_per_cm3": 2.26, "formation_energy_eV_per_atom": -1.211, "cohesive_energy_eV_per_atom": 3.66, "band_gap_eV": 2.97, "least_direct_gap_eV": 3.04, "magnetic_order": "none"}, "measured": ["Measured at an unlisted temperature: a = 14.034 Å, b = 7.755 Å and c = 6.150 Å (Solid State Ionics 154, 789, 2002; COD 1531922). The relaxed volume is 0.4% larger. In the measured cell, the relaxed fractional coordinates put every atom within 0.09 Å of its measured place."], "notes_on_the_results": {"notes": ["Relaxed Li₄GeS₄: space group Pnma, 36 atoms in the primitive cell, 18.66 Å³ per atom, 2.26 g/cm³", "Neighbours: Li1 has 6 S (2 at 2.56, 2 at 2.58 and 2 at 2.90 Å) and 2 Li at 2.75 Å [LiS₆ octahedron, uneven bonds, angles 87 to 93°]. Li2 and Li3 have 4 S at 2.41 to 2.55 Å [LiS₄, with angles of 93 to 124°]. Ge has 4 S (3 at 2.21 and 1 at 2.25 Å) [GeS₄ tetrahedron]. S1 has 1 Ge at 2.25 Å and 5 Li (1 at 2.47, 2 at 2.55 and 2 at 2.56 Å). S2 has 1 Ge at 2.21 Å and 5 Li (2 at 2.41, 1 at 2.49 and 2 at 2.90 Å). S3 has 1 Ge at 2.21 Å and 4 Li at 2.41 to 2.58 Å. The shortest Li–Ge distance is 3.01 Å.", "Formation energy: −1.211 eV per atom, from bcc Li (space group Im-3m), Ge (space group Fd-3m) and orthorhombic S₈ (space group Fddd).", "Magnetism: no moments survive from a start with parallel spins.", "Band gap (r²SCAN): 2.97 eV, indirect, from Γ to a point near k = (0, 0, 0.33). The least direct gap is 3.04 eV, at Γ. Here k is in the reciprocal axes of the conventional cell."]}, "run_times": {"this_calculation": ["The learned potential PET-MAD, first guess at the structure, which DFT may not use (36 atoms): 14 s on 4 vCPUs (Intel Xeon).", "r²SCAN single point, 2 runs (36 atoms): 11 s (18 k-points, spin-polarised) and 11 s (60 k-points) on 16 vCPUs (AMD EPYC).", "r²SCAN relaxation (36 atoms, 18 k-points, 5 steps): 12 s on 16 vCPUs (AMD EPYC).", "r²SCAN single point with band energies, 3 runs (36 atoms, 18 k-points): from 11 s (bands at 7 k-points) to 21 s (bands at 36 k-points) on 16 vCPUs (AMD EPYC), summing to 45 s.", "Together these used 22 vCPU-minutes."]}}